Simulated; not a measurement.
{"formula": "MoO2", "space_group": "P4_2/mnm", "property": "relaxed structure and ground state", "method": {"name": "PBE+U (U = 4.38 eV on Mo)", "program": "dft", "in_general": "The crystal is relaxed with density functional theory in a plane-wave PAW code, using PBE+U, with spin. That is PBE, a GGA functional, with Dudarev's U of 2.4 eV on V, 2.8 eV on Cr, 3.9 eV on Mn, 3.5 eV on Fe, 3.32 eV on Co, 6.2 eV on Ni, 4.38 eV on Mo and 6.2 eV on W. DFT starts from a learned potential's guess (PET-MAD or PET-OMat) where that lies near the starting structure, and from the starting structure too where the guess goes far. A few collinear magnetic orders are tried wherever a moment survives, and the relaxation keeps the starting symmetry unless such an order, or an order of the orbitals, lowers it. All this is at 0 K, for perfectly ordered crystals, without zero-point energy, spin–orbit coupling or long-range dispersion forces. Each U acts on the metal's d orbitals, made orthogonal to its neighbours' orbitals. The values are those that Wang et al. use (2021, Sci. Rep. 11, 15496), but we refitted V's, Cr's and Fe's to measured enthalpies, since theirs act on other orbitals and are too strong on these. With a U the d electrons can settle in several states. So where a magnetic ion's electrons have a choice of orbitals, or a magnet has little or no gap, the DFT code searches for the lowest state within the cell. Where its orbitals have less symmetry than the crystal, the atoms are free to follow.", "caveats": ["The reference energies of O₂, F₂, Cl₂ and each metal with a U, and most values of U, were fitted to measured formation enthalpies, which may have included this crystal's."]}, "caution": "Some of these results are doubtful; see the notes after them.", "values": {"volume_Å3_per_atom": 11.86, "density_g_per_cm3": 5.97, "formation_energy_eV_per_atom": -2.056, "band_gap_eV": 0.0, "magnetic_order": "ferromagnetic", "net_spin_moment_μB_per_formula_unit": 2.0, "largest_atomic_spin_moment_μB": 1.28}, "structure": {"cell": {"a": 4.701, "c": 3.221}, "sites": [["Mo", "2a", 0, 0, 0], ["O", "4f", 0.3026, 0.3026, 0]], "relaxed_in": "PBE+U (U = 4.38 eV on Mo)", "starting_structure": "a calculated one from the Materials Project", "before_relaxation": {"space_group": "P2_1/c", "cell": {"a": 5.541, "b": 4.869, "c": 5.641, "beta": 120.18}, "sites": [["Mo", "4e", 0.2299, 0.0078, 0.2132], ["O", "4e", 0.1118, 0.719, 0.3777], ["O", "4e", 0.3906, 0.1979, 0.5917]]}}, "notes_on_the_results": {"notes": ["Relaxed MoO₂: space group P4_2/mnm, 6 atoms in the primitive cell, 11.86 Å³ per atom, 5.97 g/cm³", "The crystal began in space group P2_1/c with 12 atoms in the primitive cell, and ended within 0.03 Å of this higher symmetry.", "Neighbours: Mo has 6 O (2 at 2.01 and 4 at 2.08 Å) [MoO₆ octahedron, angles 78 to 102°]. O has 3 Mo (1 at 2.01 and 2 at 2.08 Å). The shortest Mo–Mo distance is 3.22 Å.", "Formation energy: −2.056 eV per atom, from Mo's fitted energy and O₂'s fitted energy.", "Magnetism: ferromagnetic, with a net moment of 2.00 μB per formula unit (μ₀M = 0.655 T). The moments within atomic spheres, whose radii are about 0.4 of each atom's shortest bond and so grow with it, are Mo 1.28, O −0.09 μB.", "This is the lowest state found from 25 collinear starts. On one structure close to the final one, rougher runs with fewer k-points give the states these energies in meV per Mo, by the share of Mo–Mo pairs that are opposed: parallel, 0; all at 3.17 Å, none at 3.22 Å, 1/4 at 3.70 Å and all at 5.80 Å, +39; none at 3.17 Å, all at 3.22 Å, 1/4 at 3.70 Å and none at 5.80 Å, +55; all at 3.17 Å, all at 3.22 Å, half at 3.70 Å and all at 5.80 Å, +78. An order that turns over less often, as with two layers up and two down, or unevenly, as with one spin in four, lies closer to parallel spins, at +52 meV per Mo with the full k-points, but isn't counted as the best other state. The list leaves out further states, from +79 up.", "Occupations of the d shells' natural orbitals, out of 1 for each spin, with U = 4.38 eV on Mo: Mo, majority 0.98, 0.89, 0.54, 0.38, 0.35 and minority 0.30, 0.29, 0.15, 0.14, 0.10.", "These electrons may settle in several states, and this is the lowest that a search found in this cell.", "Band gap (PBE+U): none, so it is a metal. Its electrons could fill whole bands, but these overlap the next by at least 1.43 eV. The density of states at the Fermi level, averaged over about 0.1 eV, is 0.08 per eV per atom. Its spin polarisation is 100%, in favour of the majority spin. It is a half-metal: the minority spin has a gap of 3.89 eV, with the Fermi level 1.69 eV above the gap's lower edge."]}, "run_times": {"this_calculation": ["PBE+U single point, 36 runs: from 7 s (12 atoms, 64 k-points, spin-polarised) to 1.9 min (12 atoms, 96 k-points, spin-polarised, light settings) on 4 vCPUs, summing to 14 min.", "PBE+U single point, 9 runs (spin-polarised): from 5 s (24 atoms, 48 k-points, light settings) to 18 s (24 atoms, 175 k-points) on 16 vCPUs, summing to 1.7 min.", "PBE+U search for the lowest filling of the orbitals, 2 runs (12 atoms, 3×3×3 k-mesh, spin-polarised, light settings): 13 s to 4.0 min each on 4 vCPUs (Intel Xeon).", "PBE+U relaxation, 17 runs (spin-polarised): from 7 s (24 atoms, 60 k-points, 2 steps) to 72 s (12 atoms, 280 k-points, 7 steps) on 16 vCPUs, summing to 6.9 min.", "PBE+U single point (12 atoms, 120 k-points, spin-polarised, light settings): 30 s on 4 vCPUs (Intel Xeon).", "PBE+U single point with band energies, 2 runs (6 atoms, 1,296 k-points, spin-polarised): 17 s (bands at 15 k-points) and 23 s (bands at 282 k-points) on 4 vCPUs (Intel Xeon).", "Together these used 3.6 vCPU-hours."]}}